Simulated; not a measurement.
{"formula": "Ba2Ag4Zn3Sn", "space_group": "P-4m2", "property": "Bader charges", "method": {"name": "r²SCAN, with Bader's analysis of the density", "program": "our DFT code", "known_error": "In our tests on over 100 crystals, our DFT code's and VASP's mean charges of an element differed by 0.01 e in the median, and by about 0.3 e at most, in perchlorates, where our DFT code's match a calculation with all the electrons."}, "notes": ["Sites are numbered by element in the order of the structure's list, and are given only where an element's atoms differ by 0.05 e or more.", "A Bader charge is not an oxidation state: in a salt it's usually smaller, and in an alloy it also counts how the atoms share the space.", "Our own script averages the atoms' charges, and gives any maximum of the density on a bond between two like atoms of a non-metal or metalloid to those atoms.", "Electrons between the atoms, as in an electride, count as an atom's unless the density has a maximum there.", "The values leave out spin–orbit coupling."], "structure": {"cell": {"a": 4.722, "c": 10.812}, "sites": [["Ba", "2g", 0, 0.5, 0.2442], ["Ag", "1a", 0, 0, 0], ["Ag", "1b", 0.5, 0.5, 0], ["Ag", "2g", 0, 0.5, 0.6378], ["Zn", "1c", 0.5, 0.5, 0.5], ["Zn", "2g", 0, 0.5, 0.8841], ["Sn", "1d", 0, 0, 0.5]], "relaxed_in": "r²SCAN", "starting_structure": "a calculated one from the Alexandria database"}, "values": {"mean_charges_e": {"Ba": 1.28, "Ag": -0.58, "Zn": -0.01, "Sn": -0.19}, "charges_of_unlike_sites_e": {"Ag1": -0.5, "Ag2": -0.5, "Ag3": -0.66, "Zn1": 0.03, "Zn2": -0.04}, "mean_basin_volumes_Å3": {"Ba": 27.3, "Ag": 25.1, "Zn": 19.5, "Sn": 27.5}}, "ground_state": {"method": "r²SCAN", "program": "our DFT code", "energy_above_hull_meV_per_atom": 84, "magnetic_order": "none"}, "run_times": {"this_property": ["Our DFT code, r²SCAN single point with Bader charges (10 atoms, 384 k-points): 45 s on 4 vCPUs (AMD EPYC)."]}}